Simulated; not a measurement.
{"formula": "WB2", "space_group": "P6_3/mmc", "property": "the elastic constants, and the bulk, shear and Young's moduli", "method": {"name": "small strains, starting from the crystal as relaxed in optB86b-vdW", "program": "VASP 6.6.1", "run_in": "optB86b-vdW", "as_run": ["VASP strained the relaxed crystal, in optB86b-vdW."], "in_general": "The cell is strained slightly along each independent direction, its atoms are relaxed, and the elastic constants are read from the stresses, in the ground state's own method and magnetic order. The moduli are Hill's means for a dense polycrystal at 0 K. They say how a perfect crystal gives at first, and nothing of when it yields or breaks. Our DFT code, VASP or ABINIT gives the forces and stresses, and our own scripts fit the constants to them. Outside our DFT code they also relax the atoms, and they correct VASP's stress for its cutoff.", "caveats": ["This compound was long called W₂B₅, but is now known to be W₂B₄."]}, "notes": ["VASP strained the relaxed crystal, in optB86b-vdW."], "structure": {"cell": {"a": 3.012, "c": 14.045}, "sites": [["W", "4f", "1/3", "2/3", 0.635], ["B", "2b", 0, 0, 0.25], ["B", "2c", "1/3", "2/3", 0.25], ["B", "4f", "1/3", "2/3", 0.0232]], "relaxed_in": "optB86b-vdW", "starting_structure": "a calculated one from the Materials Project"}, "values": {"bulk_modulus_in_GPa": 326, "shear_modulus_in_GPa": 222, "Young's_modulus_in_GPa": 543}, "notes_on_the_results": {"notes": ["Elastic constants in GPa (atoms relaxed under strains of about 2%, x along a and y in the plane of a and b): C₁₁ = 595, C₁₂ = 149, C₁₃ = 194, C₃₃ = 682, C₄₄ = 222.", "A polycrystal, by Hill's mean: bulk modulus 326 GPa, shear modulus 222 GPa, Young's modulus 543 GPa, Poisson's ratio 0.22."]}, "run_times": {"this_calculation": ["The learned potential PET-OMat, finite-difference Hessian to precondition DFT's relaxation, 4 runs (12 atoms): 10 to 11 s each on 4 vCPUs (Intel Xeon), summing to 42 s.", "VASP, optB86b-vdW relaxation in a fixed cell for the elastic constants, 4 runs (12 atoms, 1,444 k-points, 3 steps): 6.1 to 15 min each on 16 vCPUs, summing to 45 min.", "Together these used 12 vCPU-hours."]}}